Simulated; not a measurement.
{"formula": "KMo2SbO8", "space_group": "P-1", "property": "spin–orbit splittings at the band edges", "method": {"name": "r²SCAN with spin–orbit coupling", "program": "dft", "known_error": "In our tests on 11 semiconductors with no atom heavier than tellurium, r²SCAN's split-off energies were typically 5% under the measured ones (in Carrier and Wei, arXiv:cond-mat/0403409), while its gaps are usually too narrow, and its spin splittings have had only one test against measurement (Sakano et al., arXiv:1205.3005)."}, "notes": ["The bands, and so the gap, were made self-consistent with spin–orbit coupling, with no atom moved.", "The crystal has an inversion, which with time reversal keeps every level twofold, so no band's spins are split.", "Coordinates of k are in the reciprocal axes of the conventional cell.", "The remaining notes are on the crystal's structure and ground state.", "The gap in r²SCAN is typically 20 to 30% too narrow, by our tests."], "structure": {"cell": {"a": 4.989, "b": 7.675, "c": 10.357, "alpha": 91.66, "beta": 100.3, "gamma": 106.81}, "sites": [["K", "2i", 0.0694, 0.4634, 0.1927], ["Mo", "2i", 0.1467, 0.2558, 0.5729], ["Mo", "2i", 0.2894, 0.1366, 0.9642], ["Sb", "2i", 0.4372, 0.0218, 0.3015], ["O", "2i", 0.0066, 0.3043, 0.4187], ["O", "2i", 0.1223, 0.0197, 0.1135], ["O", "2i", 0.1335, 0.7957, 0.3255], ["O", "2i", 0.2316, 0.3447, 0.9754], ["O", "2i", 0.3055, 0.0748, 0.5411], ["O", "2i", 0.3703, 0.8348, 0.9368], ["O", "2i", 0.3864, 0.1313, 0.7971], ["O", "2i", 0.3985, 0.4517, 0.6475]], "relaxed_in": "r²SCAN", "starting_structure": "a calculated one from the Materials Project"}, "values": {"r²SCAN_gap_without_the_coupling_eV": 2.62, "r²SCAN_gap_with_the_coupling_eV": 2.61, "valence_top_at": "zone-boundary point k = (0.5, 0, −0.5)", "conduction_bottom_at": "near k = (−0.29, 0.5, 0.29)", "valence_spin_splitting_meV": 0, "valence_spin_splitting_coefficient_α_eV_Å": 0, "conduction_spin_splitting_meV": 0, "conduction_spin_splitting_coefficient_α_eV_Å": 0}, "ground_state": {"method": "r²SCAN", "program": "dft", "energy_above_hull_meV_per_atom": 0, "magnetic_order": "none"}, "notes_on_the_results": {"notes": ["Without the coupling, neither edge is a threefold level that lies clear of the other bands, so no split-off energy is given."]}, "run_times": {"this_property": ["r²SCAN+SOC single point with band energies (24 atoms, 24 k-points, with a search for the band edges over many further k-points): 31 s on 16 vCPUs (AMD EPYC)."]}}